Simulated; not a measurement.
{"formula": "LaRhAu", "space_group": "Pmma", "property": "orbital make-up of the electronic states", "method": {"name": "r²SCAN, with Löwdin's projections of the states", "program": "our DFT code", "known_error": "In our tests on 61 crystals, our DFT code and VASP agreed within 0.05 eV on a centre and 1 point on a share nine times in ten, but another choice of orbitals often changes a share by 10 to 60% of itself, and typically moves a centre by 0.1 eV, or by 0.3 for an early metal's d and 0.7 for a metal's p."}, "notes": ["Our DFT code projects the states on free atoms' orbitals, made orthogonal by Löwdin's method, and our own script averages over energy, so counts and shares are approximate.", "A shell's centre is the mean energy of the middle 80% of its filled states, over all its element's atoms, and its marks are the means around their 10% and 90% points. Its count includes its share of the bonds, so a formally empty shell has one too.", "Energies are from the Fermi level, and states are counted down to −12 eV, or −17 for La 5d. A shell may have gaps between its marks, so its centre is a mean and needn't be a level. Weight in a distant band can pull a mark far out, and the centre too.", "Densities of states are of both spins, and are converged to about 5%, except beside narrow peaks and in dips. Those at the Fermi level are averaged over about 0.1 eV, so beside a steep edge they take in its tail.", "The rest of the states lies in shells that aren't named, such as most elements' outer s, or in no orbital, as between the atoms. Most metals' empty p shells aren't projected on, so their neighbours' counts and shares take in part of that weight.", "The d shell of La is wide enough to take in part of the neighbours' states, so its weight in the filled states and at the Fermi level can be too high.", "The f shell of La is empty in the free atom, so its count is mixed in from other states, and its weight in the filled states and at the Fermi level depends much on the projection.", "These states are calculated without spin–orbit coupling, which would split Au 5d."], "values": {"filled_shells": {"La 5d": {"electrons_per_atom": 2.0, "centre_eV": -2.69, "lower_mark_eV": -5.2, "upper_mark_eV": -0.5}, "La 4f": {"electrons_per_atom": 0.2, "centre_eV": -2.18, "lower_mark_eV": -4.6, "upper_mark_eV": -0.4}, "Rh 4d": {"electrons_per_atom": 8.3, "centre_eV": -2.49, "lower_mark_eV": -4.3, "upper_mark_eV": -0.8}, "Au 5d": {"electrons_per_atom": 9.6, "centre_eV": -4.71, "lower_mark_eV": -5.8, "upper_mark_eV": -3.2}}, "states_at_the_fermi_level_per_eV_per_atom": 0.58, "mean_states_per_eV_per_atom_in_ranges_from_the_fermi_level": {"−1.5 to 0 eV": 0.69, "−0.3 to 0 eV": 0.57, "0 to 0.3 eV": 0.69, "0 to 1.5 eV": 0.82}, "shares_at_the_fermi_level_percent": {"Rh 4d": 36, "La 5d": 32, "Au 5d": 5, "La 4f": 3, "the rest": 24}, "states_at_the_fermi_level_per_eV_per_atom_of_its_element": {"La 5d": 0.55, "La 4f": 0.055, "Rh 4d": 0.63, "Au 5d": 0.094}}, "structure": {"cell": {"a": 4.346, "b": 3.983, "c": 8.162}, "sites": [["La", "2e", 0.25, 0, 0.2199], ["Rh", "2f", 0.25, 0.5, 0.9284], ["Au", "2f", 0.25, 0.5, 0.6036]], "relaxed_in": "r²SCAN", "starting_structure": "a calculated one from the Alexandria database"}, "ground_state": {"method": "r²SCAN", "program": "our DFT code", "energy_above_hull_meV_per_atom": 87, "magnetic_order": "none"}, "notes_on_the_results": {"notes": ["Within 1.5 eV of the Fermi level the density of states, per eV and atom and averaged over about 0.1 eV, is highest (1.26) at the lower end of that range. Within 1.5 eV of the Fermi level it is lowest (0.51) at −0.50 eV."]}, "run_times": {"this_property": ["Our DFT code, r²SCAN single point with density of states (6 atoms, 360 k-points, 2,040-point k-mesh for the density of states): 25 s on 16 vCPUs (Intel Xeon)."]}}